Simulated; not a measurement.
{"formula": "HoCrO4", "space_group": "I4_1/a", "property": "altermagnetism and spin splitting", "method": {"name": "r²SCAN+U (U = 1 eV on Cr)", "program": "our DFT code", "known_error": "Its classing of a given order agreed with a second analysis for all 137 antiferromagnets in our tests, so it is as sure as the calculated order and structure."}, "notes": ["These values belong to the calculated collinear order, which may well not be the real one, and another order would have others.", "In the calculated order, spins are opposed in all of the Cr–Cr pairs at 3.74 Å and in none at 4.98 Å. The real crystal's pattern can be another.", "The class leaves out the moments of the 4f electrons that are held in the core, and so holds only while those have no order of their own.", "The remaining notes are on the crystal's structure and ground state.", "A real form can lie above another if it is made at high pressure or temperature. DFT can also misrank two forms, as r²SCAN puts rutile above anatase, and hcp Co above bcc.", "Ho is calculated as trivalent, with its 4f electrons held in the core, so their moment and levels are left out. Its PAW file is pslibrary's, regenerated with an added f projector that was set by agreement with VASP.", "r²SCAN+U can choose the wrong magnetic order, or give one to a crystal that really has none."], "caution": "The crystal's structure or ground state is in some doubt; see the notes after the results.", "values": {"is_altermagnet_without_4f_moments": false, "largest_spin_moment_within_a_sphere_without_4f_moments_μB": 0.8}, "structure": {"origin_choice": 2, "cell": {"a": 4.979, "c": 11.162}, "sites": [["Ho", "4a", 0, 0.25, 0.125], ["Cr", "4b", 0, 0.25, 0.625], ["O", "16f", 0.1444, -0.0079, 0.7028]], "relaxed_in": "r²SCAN+U (U = 1 eV on Cr)", "starting_structure": "a measured one from the Crystallography Open Database"}, "ground_state": {"method": "r²SCAN+U", "program": "our DFT code", "energy_above_hull_meV_per_atom": 10, "magnetic_order_without_4f_moments": "antiferromagnetic", "kind_of_order_is_decided_in_this_method": false}, "notes_on_the_results": {"notes": ["It isn't an altermagnet, since an inversion takes one spin's atoms to the other's, which makes the two spins' bands the same at every k-point. None of the orders that were searched is one.", "The remaining notes are on the crystal's structure and ground state.", "The crystal lies 10 meV per atom above another structure of this formula, a measured one (COD 1008139) in space group I4_1/amd.", "The magnetic order is undecided, since the lowest states are too close to rank with confidence.", "The gap depends on the order: in r²SCAN+U and on the same k-points, another state, with a net moment of 1.0 μB per formula unit, has a gap that is 0.29 eV narrower.", "In our tests on oxides of tetravalent or pentavalent Cr, so narrow a gap in r²SCAN with a U was typically a quarter of HSE06's. So it may be several times too narrow, though the only one that we could set against measurement was too wide."]}}